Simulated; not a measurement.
{"formula": "Sr2MnCrN4", "space_group": "Pmmn", "property": "magnetic ground state among collinear orders", "method": {"name": "r²SCAN", "program": "dft", "known_error": "On insulators without a U in our tests, it told rightly whether a magnet has a net moment or is an antiferromagnet in 124 of 135, missed measured ordered moments by 0.4 μB on average, and gave an order to 9 of 22 that really have none. Its competing phases and elements may have used any of our builds. Put on one zero, their energies agreed within 0.13 meV per atom in nine of ten, but about one magnetic run in fifty ended in another state."}, "notes": ["The moments are spins alone, and a site's is that within a sphere whose radius is about 0.4 of its atom's shortest bond.", "A label such as N1 counts that element's sites, in the structure's order."], "caution": "Some of these results are doubtful; see the notes after them.", "structure": {"origin_choice": 2, "cell": {"a": 5.661, "b": 6.902, "c": 6.018}, "sites": [["Sr", "4e", 0.25, 0.0026, 0.2531], ["Mn", "2a", 0.25, 0.25, 0.7143], ["Cr", "2b", 0.25, 0.75, 0.6852], ["N", "4e", 0.25, 0.5291, 0.8323], ["N", "4f", 0.5083, 0.25, 0.491]], "relaxed_in": "r²SCAN", "starting_structure": "a calculated one from the Alexandria database"}, "values": {"magnetic_order": "antiferromagnetic", "kind_of_order_is_decided_in_this_method": true, "net_moment_μB_per_formula_unit": 0.0, "site_moments_μB": {"Mn": [3.43, -3.43], "N1": [0.04, -0.04]}, "list_of_orders": [{"order": "the ground state's order (spins opposed in half of the Mn–Mn pairs at 5.19 Å and all at 6.03 Å)", "energy_meV_per_magnetic_atom": -83}, {"order": "spins opposed in half of the Mn–Mn pairs at 5.19 Å and none at 6.03 Å", "energy_meV_per_magnetic_atom": -78}, {"order": "spins opposed in all of the Mn–Mn pairs at 5.19 Å and none at 6.03 Å", "energy_meV_per_magnetic_atom": -75}, {"order": "parallel spins (0.4 μB on Cr)", "energy_meV_per_magnetic_atom": 0}]}, "ground_state": {"method": "r²SCAN", "program": "dft", "energy_above_hull_meV_per_atom": 73}, "notes_on_the_results": {"notes": ["By their coarse meshes of k-points, the list's energies can be several meV off.", "In a separate calculation of its elastic constants at 0 K, a strain lowered the structure's energy, so it came out mechanically unstable. These values are for it undistorted.", "Spins are opposed in half of the Mn–Mn pairs at 5.16 Å and in half at 5.63 Å. The spins form (111) layers 1.5 to 2.0 Å apart, two up and two down.", "This is the lowest state found from 25 collinear starts. The list's distances and energies, per Mn, are from rougher runs with fewer k-points, on the structure relaxed from parallel spins. With the two compared states relaxed and with the full k-points, this state lies 89 meV per Mn below parallel spins. The list leaves out further states, from −72 up.", "Without a U, the gap in r²SCAN of a compound with moments on an open d shell can be several times too narrow."]}}